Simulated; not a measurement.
{"formula": "NaICl4", "space_group": "C2/c", "property": "band gap under pressure", "method": {"name": "r²SCAN+rVV10, from cells of slightly less and more volume with the shape and atoms relaxed, at 0 K", "program": "dft", "known_error": "In our tests of r²SCAN on nine mostly stiff crystals without moments, the gap's dE/d ln V was on average 1.0 eV from the measured one and its dE/dP 7 meV per GPa, though a soft crystal's error per GPa can be many times that."}, "notes": ["Its molecules, chains or layers are only weakly bound to one another, so the modulus, and any slope per GPa, is rough.", "The slopes leave out spin–orbit coupling, which can change them.", "The remaining notes are on the crystal's structure and ground state.", "The gap of a halide in r²SCAN+rVV10 is typically 25 to 35% too narrow, by our tests.", "With spin–orbit coupling a gap in r²SCAN+rVV10 is usually too narrow, so it needn't be nearer the real one than the gap without."], "caution": "Some of these results are doubtful; see the notes after them.", "structure": {"cell": {"a": 7.676, "b": 14.011, "c": 7.493, "beta": 118.42}, "sites": [["Na", "4e", 0, 0.0673, 0.25], ["I", "4e", 0, 0.5739, 0.25], ["Cl", "8f", 0.2402, 0.0581, 0.6792], ["Cl", "8f", 0.2519, 0.1963, 0.2116]], "relaxed_in": "r²SCAN+rVV10", "starting_structure": "a calculated one from the Open Quantum Materials Database"}, "values": {"gap_slope_with_pressure_meV_per_GPa": -191, "gap_slope_with_log_volume_eV": 1.91, "least_direct_gap_slope_with_log_volume_eV": 1.55, "hydrostatic_bulk_modulus_GPa": 10.0}, "ground_state": {"method": "r²SCAN+rVV10", "program": "dft", "energy_above_hull_meV_per_atom": 21, "band_gap_eV": 2.53, "band_gap_with_spin_orbit_eV": 2.43, "magnetic_order": "none"}, "notes_on_the_results": {"notes": ["With 2% less and more volume (steps of 0.02 in ln V), and the shape and atoms relaxed, the pressure changes by +0.22 and −0.18 GPa, which is a bulk modulus of 10.0 GPa. Each 1% of volume changes a by 0.17%, b by 0.47% and c by 0.24%, and the angles too.", "The r²SCAN+rVV10 gap changes by −41 meV when squeezed and by +36 meV when stretched, so dE/d ln V is 1.91 eV and dE/dP is −191.0 meV per GPa.", "The least direct gap changes by −30 meV when squeezed and by +32 meV when stretched, so its dE/d ln V is 1.55 eV and its dE/dP is −154.6 meV per GPa.", "In this method a strain lowers the structure's energy, so it is mechanically unstable, and these results are for it with its symmetry kept.", "The remaining notes are on the crystal's structure and ground state.", "The crystal's relaxation moved far from the starting structure.", "Another structure of this formula, one built by analogy with a form of KICl₄, in space group P2_1/c, lies 13 meV per atom below the crystal."]}, "run_times": {"this_property": ["r²SCAN+rVV10 relaxation in a fixed cell, 9 runs (12 atoms, 5×5×5 k-mesh): from 8 s (4 steps) to 35 s (6 steps) on 16 vCPUs, summing to 3.4 min.", "r²SCAN+rVV10 single point with band energies, 3 runs (12 atoms, 3×3×3 k-mesh, bands at 52 k-points): 8 to 15 s each on 16 vCPUs (Intel Xeon), summing to 34 s.", "Together these used 63 vCPU-minutes."]}}